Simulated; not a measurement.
{"formula": "CuNb2Se4S2", "space_group": "C2/m", "property": "Bader charges", "method": {"name": "r²SCAN+rVV10, with Bader's analysis of the density", "program": "our DFT code", "known_error": "In our tests on over 100 crystals, our DFT code's and VASP's mean charges of an element differed by 0.01 e in the median, and by about 0.3 e at most, in perchlorates, where our DFT code's match a calculation with all the electrons."}, "notes": ["Sites are numbered by element in the order of the structure's list, and are given only where an element's atoms differ by 0.05 e or more.", "A Bader charge is not an oxidation state: in a salt it's usually smaller, and in an alloy it also counts how the atoms share the space.", "Our own script averages the atoms' charges, and gives any maximum of the density on a bond between two like atoms of a non-metal or metalloid to those atoms.", "Electrons between the atoms, as in an electride, count as an atom's unless the density has a maximum there."], "caution": "The crystal's structure or ground state is in some doubt; see the notes after the results.", "structure": {"cell": {"a": 12.421, "b": 3.338, "c": 10.136, "beta": 115.99}, "sites": [["Cu", "2a", 0, 0, 0], ["Nb", "4i", 0.325, 0, 0.7182], ["Se", "4i", 0.0003, 0, 0.2375], ["Se", "4i", 0.3413, 0, 0.456], ["S", "4i", 0.2021, 0, 0.1194]], "relaxed_in": "r²SCAN+rVV10", "starting_structure": "a calculated one from the Open Quantum Materials Database"}, "values": {"mean_charges_e": {"Cu": 0.48, "Nb": 1.73, "Se": -0.6, "S": -0.76}, "charges_of_unlike_sites_e": {"Se1": -0.57, "Se2": -0.63}, "mean_basin_volumes_Å3": {"Cu": 13.2, "Nb": 12.7, "Se": 25.8, "S": 23.6}}, "ground_state": {"method": "r²SCAN+rVV10", "program": "our DFT code", "energy_above_hull_meV_per_atom": 72, "magnetic_order": "ferromagnetic", "kind_of_order_is_decided_in_this_method": false}, "notes_on_the_results": {"notes": ["The remaining notes are on the crystal's structure and ground state.", "The magnetic order is undecided, since the lowest states are too close to rank with confidence. DFT often gives a metal weak moments that the real one lacks, so this one's may not be real."]}, "run_times": {"this_property": ["Our DFT code, r²SCAN+rVV10 single point with Bader charges (9 atoms, 480 k-points, spin-polarised): 72 s on 16 vCPUs (AMD EPYC)."]}}